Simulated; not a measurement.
{"formula": "Ga8As7N", "space_group": "F-43m", "property": "Bader charges", "method": {"name": "r²SCAN, with Bader's analysis of the density", "program": "our DFT code", "known_error": "In our tests on over 100 crystals, our DFT code's and VASP's mean charges of an element differed by 0.01 e in the median, and by about 0.3 e at most, in perchlorates, where our DFT code's match a calculation with all the electrons."}, "notes": ["Sites are numbered by element in the order of the structure's list, and are given only where an element's atoms differ by 0.05 e or more.", "A Bader charge is not an oxidation state: in a salt it's usually smaller, and in an alloy it also counts how the atoms share the space.", "Our own script averages the atoms' charges, and gives any maximum of the density on a bond between two like atoms of a non-metal or metalloid to those atoms.", "Electrons between the atoms, as in an electride, count as an atom's unless the density has a maximum there."], "caution": "The crystal's structure or ground state is in some doubt; see the notes after the results.", "values": {"mean_charges_e": {"Ga": 0.86, "As": -0.77, "N": -1.44}, "charges_of_unlike_sites_e": {"Ga1": 0.75, "Ga2": 0.97}, "mean_basin_volumes_Å3": {"Ga": 15.7, "As": 27.9, "N": 17.2}}, "structure": {"cell": {"a": 11.057}, "sites": [["Ga", "16e", 0.1259, 0.1259, 0.1259], ["Ga", "16e", 0.6107, 0.6107, 0.6107], ["As", "4a", 0, 0, 0], ["As", "24g", 0.501, 0.25, 0.25], ["N", "4b", 0.5, 0.5, 0.5]], "relaxed_in": "r²SCAN", "starting_structure": "an ordered model of a disordered alloy, made by putting other elements into a structure from the Materials Project or the Crystallography Open Database and relaxing it with the learned potential PET-OMat"}, "ground_state": {"method": "r²SCAN", "program": "our DFT code", "energy_above_hull_meV_per_atom": 135, "magnetic_order": "none"}, "notes_on_the_results": {"notes": ["The remaining notes are on the crystal's structure and ground state.", "The ground state's bands, in r²SCAN, touch or overlap only slightly, and that functional can close a real gap."]}, "run_times": {"this_property": ["Our DFT code, r²SCAN single point with Bader charges (16 atoms, 9×9×9 k-mesh): 15 s on 16 vCPUs (AMD EPYC)."]}}